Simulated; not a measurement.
{"formula": "YRuGa2", "space_group": "Pnma", "property": "orbital make-up of the electronic states", "method": {"name": "r²SCAN, with Löwdin's projections of the states", "program": "our DFT code", "known_error": "In our tests on 61 crystals, our DFT code and VASP agreed within 0.05 eV on a centre and 1 point on a share nine times in ten, but another choice of orbitals often changes a share by 10 to 60% of itself, and typically moves a centre by 0.1 eV, or by 0.3 for an early metal's d and 0.7 for a metal's p."}, "notes": ["Our DFT code projects the states on free atoms' orbitals, made orthogonal by Löwdin's method, and our own script averages over energy, so counts and shares are approximate.", "A shell's centre is the mean energy of the middle 80% of its filled states, over all its element's atoms, and its marks are the means around their 10% and 90% points. Its count includes its share of the bonds, so a formally empty shell has one too.", "Energies are from the Fermi level, and states are counted down to −12 eV, or −17 for Y 4d, Ga 4s and Ga 4p. A shell may have gaps between its marks, so its centre is a mean and needn't be a level. Weight in a distant band can pull a mark far out, and the centre too.", "Densities of states are of both spins, and are converged to about 5%, except beside narrow peaks and in dips. Those at the Fermi level are averaged over about 0.1 eV, so beside a steep edge they take in its tail.", "The rest of the states lies in shells that aren't named, such as most elements' outer s, or in no orbital, as between the atoms. Most metals' empty p shells aren't projected on, so their neighbours' counts and shares take in part of that weight.", "The d shell of Y is wide enough to take in part of the neighbours' states, so its weight in the filled states and at the Fermi level can be too high."], "structure": {"cell": {"a": 7.393, "b": 6.787, "c": 5.9}, "sites": [["Y", "4c", 0.0423, 0.25, 0.1076], ["Ru", "4c", 0.3624, 0.25, 0.8436], ["Ga", "8d", 0.1571, 0.0544, 0.5894]], "relaxed_in": "r²SCAN", "starting_structure": "a calculated one from the Alexandria database"}, "values": {"filled_shells": {"Y 4d": {"electrons_per_atom": 2.0, "centre_eV": -2.58, "lower_mark_eV": -6.8, "upper_mark_eV": -0.5}, "Ru 4d": {"electrons_per_atom": 7.5, "centre_eV": -2.34, "lower_mark_eV": -4.4, "upper_mark_eV": -1.0}, "Ga 4s": {"electrons_per_atom": 1.0, "centre_eV": -7.11, "lower_mark_eV": -9.2, "upper_mark_eV": -3.6}, "Ga 4p": {"electrons_per_atom": 2.1, "centre_eV": -3.22, "lower_mark_eV": -7.1, "upper_mark_eV": -0.7}}, "states_at_the_fermi_level_per_eV_per_atom": 0.34, "mean_states_per_eV_per_atom_in_ranges_from_the_fermi_level": {"−1.5 to 0 eV": 0.53, "−0.3 to 0 eV": 0.31, "0 to 0.3 eV": 0.41, "0 to 1.5 eV": 0.5}, "shares_at_the_fermi_level_percent": {"Ru 4d": 35, "Ga 4p": 30, "Y 4d": 27, "Ga 4s": 2, "the rest": 5}, "states_at_the_fermi_level_per_eV_per_atom_of_its_element": {"Y 4d": 0.37, "Ru 4d": 0.47, "Ga 4s": 0.015, "Ga 4p": 0.2}}, "ground_state": {"method": "r²SCAN", "program": "our DFT code", "energy_above_hull_meV_per_atom": 5, "magnetic_order": "none"}, "notes_on_the_results": {"notes": ["Within 1.5 eV of the Fermi level the density of states, per eV and atom and averaged over about 0.1 eV, is highest (0.84) at the lower end of that range. Within 1.5 eV of the Fermi level it is lowest (0.29) at −0.10 eV."]}, "run_times": {"this_property": ["Our DFT code, r²SCAN single point with density of states (16 atoms, 180 k-points, 990-point k-mesh for the density of states): 47 s on 16 vCPUs (AMD EPYC)."]}}